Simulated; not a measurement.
{"formula": "CaNi3CuB", "space_group": "P6/mmm", "property": "relaxed structure and formation energy", "method": {"name": "r²SCAN", "program": "dft", "known_error": "On alloys and other crystals with few anions or none in our tests, it missed measured formation enthalpies by 0.05 eV per atom and volumes by 1.5% on average. Its competing phases and elements may have used any of our builds. Put on one zero, their energies agreed within 0.13 meV per atom in nine of ten, but about one magnetic run in fifty ended in another state."}, "notes": ["A learned potential took the relaxation's first steps, and DFT finished it. No distortion of lower symmetry was looked for, except any that an order of spins or orbitals brings, so the crystal may be unstable against one.", "The hull is built from a list of measured and predicted phases of these elements, in the same method. Most of those were relaxed by a learned potential and then loosely by DFT, which in a few left the potential's cell as it was.", "In our tests the cohesive energies of 22 transition metals missed by 0.4 eV per atom on average, and a compound carries its elements' errors in proportion.", "The states at the Fermi level are averaged over about 0.1 eV.", "A label such as Ca1 counts that element's sites, in the structure's order.", "Our list of phases has no other structure of this formula, so none was compared."], "structure": {"cell": {"a": 5.054, "c": 6.769}, "sites": [["Ca", "1a", 0, 0, 0], ["Ca", "1b", 0, 0, 0.5], ["Ni", "6i", 0.5, 0, 0.2986], ["Cu", "2c", "1/3", "2/3", 0], ["B", "2d", "1/3", "2/3", 0.5]], "relaxed_in": "r²SCAN", "before_relaxation": {"source": "a calculated one, made by putting other elements into a structure from the Materials Project or the Crystallography Open Database and relaxing it with the learned potential PET-OMat", "space_group": "P6/mmm", "cell": {"a": 5.091, "c": 6.827}, "sites": [["Ca", "1a", 0, 0, 0], ["Ca", "1b", 0, 0, 0.5], ["Ni", "6i", 0.5, 0, 0.2994], ["Cu", "2c", "1/3", "2/3", 0], ["B", "2d", "1/3", "2/3", 0.5]]}}, "values": {"formation_energy_eV_per_atom": -0.328, "energy_above_hull_meV_per_atom": 0, "cohesive_energy_eV_per_atom": 4.68, "band_gap_eV": 0.0, "states_at_fermi_level_per_eV_per_atom": 0.29, "unenhanced_sommerfeld_coefficient_mJ_per_K2_per_mol_of_atoms": 0.69, "density_g_per_cm3": 6.44, "volume_Å3_per_atom": 12.48, "magnetic_order": "none", "dimensions_of_bonding": 3, "is_polar": false, "nearest_neighbours_Å": {"Ni–B": 2.0, "Ni–Cu": 2.49, "Ca–Ni": 2.87, "Ca–Cu": 2.92}, "neighbours": {"Ca1": "6 Cu at 2.92 Å, 12 Ni at 3.24 Å and 2 Ca at 3.38 Å", "Ca2": "12 Ni at 2.87 Å, 6 B at 2.92 Å and 2 Ca at 3.38 Å", "Ni": "2 B at 2.00 Å (94° apart), 2 Cu at 2.49 Å, 5 Ni (4 at 2.53 and 1 at 2.73 Å) and 4 Ca (2 at 2.87 and 2 at 3.24 Å)", "Cu": "6 Ni at 2.49 Å, 3 Ca at 2.92 Å and 3 Cu at 2.92 Å", "B": "6 Ni at 2.00 Å and 3 Ca at 2.92 Å"}, "lowest_mixture_of_other_formulas": [{"formula": "Ca3Ni7B2", "space_group": "R-3m", "share_of_atoms": 0.306, "formation_energy_eV_per_atom": -0.316, "structure_is_from": "the Materials Project"}, {"formula": "CaNi4B", "space_group": "P6/mmm", "share_of_atoms": 0.271, "formation_energy_eV_per_atom": -0.279, "structure_is_from": "the Materials Project"}, {"formula": "CaNi12B6", "space_group": "R-3m", "share_of_atoms": 0.224, "formation_energy_eV_per_atom": -0.36, "structure_is_from": "the Materials Project"}, {"formula": "CaCu5", "space_group": "P6/mmm", "share_of_atoms": 0.2, "formation_energy_eV_per_atom": -0.115, "structure_is_from": "the Materials Project"}], "energy_above_that_mixture_meV_per_atom": -52}, "notes_on_the_results": {"notes": ["The formation energy is relative to fcc Ca, ferromagnetic fcc Ni, fcc Cu and α-rhombohedral B.", "No lower state came from starting with parallel spins.", "Its electrons could fill whole bands, but these overlap the next by at least 1.48 eV."]}, "run_times": {"relaxation_and_ground_state": ["The learned potential PET-OMat, first guess at the structure, which DFT may not use (12 atoms): 7 s on 4 vCPUs (AMD EPYC).", "r²SCAN single point, 5 runs (12 atoms): from 8 s (100 k-points, spin-polarised) to 14 s (800 k-points) on 4 vCPUs (AMD EPYC), summing to 53 s.", "r²SCAN relaxation (12 atoms, 384 k-points, 5 steps): 5 s on 16 vCPUs (AMD EPYC).", "r²SCAN single point with band energies (12 atoms, 384 k-points, bands at 146 k-points): 9 s on 16 vCPUs (AMD EPYC).", "Together these used 7.7 vCPU-minutes."]}}